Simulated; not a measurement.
{"formula": "Sr2CoNbO6", "space_group": "Fm-3m", "property": "spin–orbit splittings at the band edges", "method": {"name": "r²SCAN with spin–orbit coupling", "program": "dft", "known_error": "In our tests on 11 semiconductors with no atom heavier than tellurium, r²SCAN's split-off energies were typically 5% under the measured ones (in Carrier and Wei, arXiv:cond-mat/0403409), while its gaps are usually too narrow, and its spin splittings have had only one test against measurement (Sakano et al., arXiv:1205.3005)."}, "notes": ["The bands, and so the gap, were made self-consistent with spin–orbit coupling, with no atom moved.", "The crystal has an inversion, which with time reversal keeps every level twofold, so no band's spins are split.", "The remaining notes are on the crystal's structure and ground state.", "In a compound of low-spin Fe, Co or Ni without moments, the gap in r²SCAN+U can be too wide as well as too narrow."], "structure": {"cell": {"a": 7.771}, "sites": [["Sr", "8c", 0.25, 0.25, 0.25], ["Co", "4a", 0, 0, 0], ["Nb", "4b", 0.5, 0.5, 0.5], ["O", "24e", 0.2462, 0, 0]], "relaxed_in": "r²SCAN+U (U = 2.3 eV on Co)", "starting_structure": "a calculated one from the Materials Project"}, "values": {"r²SCAN_gap_without_the_coupling_eV": 1.55, "r²SCAN_gap_with_the_coupling_eV": 1.52, "valence_top_at": "X", "conduction_bottom_at": "Γ", "valence_spin_splitting_meV": 0, "valence_spin_splitting_coefficient_α_eV_Å": 0, "conduction_spin_splitting_meV": 0, "conduction_spin_splitting_coefficient_α_eV_Å": 0}, "ground_state": {"method": "r²SCAN+U", "program": "dft", "energy_above_hull_meV_per_atom": 0, "magnetic_order": "none"}, "notes_on_the_results": {"notes": ["Without the coupling, neither edge is a threefold level that lies clear of the other bands, so no split-off energy is given.", "The remaining notes are on the crystal's structure and ground state.", "The crystal's relaxation began in space group P1 with 40 atoms in the primitive cell, and ended within 0.03 Å of the higher symmetry of space group Fm-3m."]}, "run_times": {"this_property": ["r²SCAN single point, 3 runs: from 12 s (10 atoms, 7×7×7 k-mesh) to 46 s (40 atoms, 84 k-points) on 16 vCPUs (Intel Xeon), summing to 79 s.", "r²SCAN single point with band energies (10 atoms, 108 k-points, bands at 261 k-points): 12 s on 16 vCPUs (Intel Xeon).", "r²SCAN single point with band energies (10 atoms, 108 k-points, bands at 28 k-points): 16 s on 4 vCPUs (Intel Xeon).", "r²SCAN+SOC single point with band energies (10 atoms, 108 k-points, with a search for the band edges over many further k-points): 17 s on 16 vCPUs (Intel Xeon).", "Together these used 30 vCPU-minutes."]}}